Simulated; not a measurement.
{"formula": "La3Al", "space_group": "P6_3/mmc", "property": "electric field gradients and quadrupole couplings", "method": {"name": "r²SCAN", "program": "dft", "known_error": "In our tests on 74 crystals, 83 quadrupole couplings of various elements lay typically 10% from the measured ones, and within 25% four times in five, though small ones can be far off."}, "notes": ["The gradients are for atoms at rest. Vzz is the tensor's principal value of largest size. A coupling is the size of eQVzz/h, for the isotope's tabulated quadrupole moment Q (Stone, IAEA, INDC(NDS)-0833, 2021)."], "caution": "Some of these results are doubtful; see the notes after them.", "structure": {"cell": {"a": 7.25, "c": 5.439}, "sites": [["La", "6h", 0.8175, 0.635, 0.25], ["Al", "2c", "1/3", "2/3", 0.25]], "relaxed_in": "r²SCAN", "starting_structure": "a calculated one from the Materials Project"}, "values": {"sites": {"La": {"Vzz_1e21_V_per_m2": -7.4, "asymmetry": 0.93, "isotope": "139La", "quadrupole_coupling_size_MHz": 36.9, "highest_NQR_line_MHz": 7.17}, "Al": {"Vzz_1e21_V_per_m2": -0.68, "asymmetry": 0.0, "Vzz_axis": "along c", "isotope": "27Al", "quadrupole_coupling_size_MHz": 2.42, "highest_NQR_line_MHz": 0.726}}}, "ground_state": {"method": "r²SCAN", "program": "dft", "energy_above_hull_meV_per_atom": 0, "magnetic_order": "none"}, "notes_on_the_results": {"notes": ["By Löwdin's projections, Al's p orbital along the axis of Vzz holds 0.70 electrons, and the two across it 0.77 each on average. These counts move charge from anions to cations, so they compare only between sites with like neighbours, and to about 0.03 electron. So small an imbalance says little about the gradient.", "At La, a coarser mesh of k-points may change the gradient by up to a quarter, or by 0.04 × 10²¹ V/m² where it is small.", "Where the asymmetry is near 1, Vzz's sign and axis say little.", "The remaining notes are on the crystal's structure and ground state.", "Learned potentials relaxed some other structures of this formula and put them higher, and DFT didn't calculate them, so one may still be lower."]}, "run_times": {"this_property": ["r²SCAN single point with electric field gradients (8 atoms, 2,160 k-points): 7 s on 16 vCPUs (AMD EPYC).", "r²SCAN single point with electric field gradients (8 atoms, 972 k-points): 15 s on 4 vCPUs (AMD EPYC).", "r²SCAN single point (8 atoms, 441 k-points): 12 s on 4 vCPUs (AMD EPYC).", "Together these used 3.7 vCPU-minutes."]}}